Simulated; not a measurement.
{"formula": "Si3N4", "space_group": "Fd-3m", "property": "sound speeds, the Debye temperature, and rough estimates of the thermal conductivity", "method": {"name": "Christoffel's equation for sound, starting from the crystal as relaxed in r²SCAN+D4", "program": "dft", "run_in": "r²SCAN+D4", "by_quantity": ["Debye temperature, longitudinal speed of sound, transverse speed of sound: r²SCAN+D4, from the elastic constants"], "in_general": "The elastic constants, from strained cells in the ground state's own method, give the speeds and the Debye temperature. Cahill's model gives the conductivity of a glass, and Slack's formula a rough one for the crystal, with no scattering calculated and the anharmonicity guessed from Poisson's ratio. In our test on 51 measured crystals, with r²SCAN's elastic constants, Slack's was typically off by a factor of 2.6, either way. The ground state's own program gives the stresses. Our own scripts fit the elastic constants to them, and apply the published formulas."}, "values": {"longitudinal_sound_speed_of_a_polycrystal_in_km/s": 13.1, "shear_sound_speed_of_a_polycrystal_in_km/s": 8.27, "Debye_mean_of_the_sound_speeds_in_km/s": 9.0, "highest_sound_speed_in_any_direction_in_km/s": 14.14, "lowest_sound_speed_in_any_direction_in_km/s": 6.76, "acoustic_impedance_of_a_polycrystal_in_MRayl": 53.2, "Debye_temperature_from_the_elastic_constants_in_K": 1330, "least_lattice_thermal_conductivity_at_300_K_by_Cahill's_model_in_W/(m_K)": 1.84, "lattice_thermal_conductivity_at_300_K_by_Slack's_formula_in_W/(m_K)": 131.8}, "structure": {"origin_choice": 2, "cell": {"a": 7.712}, "sites": [["Si", "8a", 0.125, 0.125, 0.125], ["Si", "16d", 0.5, 0.5, 0.5], ["N", "32e", 0.2574, 0.2574, 0.2574]], "relaxed_in": "r²SCAN+D4", "starting_structure": "a calculated one from the Open Quantum Materials Database"}, "notes_on_the_results": {"notes": ["Sound, from the elastic constants by the DFT code's r²SCAN+D4: in a polycrystal 13.10 km/s lengthwise and 8.27 in shear, from a bulk modulus of 327 GPa, a shear modulus of 278 GPa and a density of 4.06 g/cm³. Its acoustic impedance is 53.2 MRayl.", "The three waves' speeds in km/s are 11.89, 9.46 and 9.46 along a. Over all directions they range from 6.76 to 14.14.", "Debye temperature: 1330 K, from a mean speed of 9.00 km/s, which is over the single crystal's directions and weights the slowest waves most.", "Cahill's model gives 1.84 W/(m K) at 300 K for the conductivity that its lattice would have as a glass, which is roughly the least that it could have.", "Slack's formula gives 130 W/(m K) at 300 K, for 14 atoms in the primitive cell and a Grüneisen parameter of 1.17, which is only guessed from Poisson's ratio, 0.17. No scattering of phonons was calculated.", "A scan of these strained cells with the program dftd4 found no sharp step in D4."]}, "run_times": {"this_calculation": ["r²SCAN+D4 relaxation in a fixed cell for the elastic constants, 2 runs (14 atoms, 6×6×6 k-mesh): 8 s (3 steps) and 9 s (4 steps) on 16 vCPUs (AMD EPYC).", "r²SCAN+D4 relaxation in a fixed cell for the elastic constants (14 atoms, 6×6×6 k-mesh, 2 steps): 8 s on 4 vCPUs (AMD EPYC).", "dftd4, D4 dispersion coefficients under strain (14 atoms): 1 s on 4 vCPUs (AMD EPYC).", "Together these used 5.1 vCPU-minutes."]}}